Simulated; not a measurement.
{"material": "amorphous Ga₀.₈Ti₀.₂O₁.₆ on GaN", "family": "amorphous insulators on GaN and silicon carbide", "design": {"channel": "GaN", "host": "Ga", "guest": "Ti", "share": 0.2, "nitrogen": 0}, "what": "one cell of amorphous Ga₀.₈Ti₀.₂O₁.₆", "formula": "Ga36Ti9O72", "method": "Quenched from the melt with the learned potential PET-MAD, which also gave the vibrations, and relaxed with its cell in r²SCAN (our DFT code). The gap with vibrations is from one snapshot, so its difference from the gap at rest is noisy. A gap is at Γ. It passes over one filled level for every 20 anions, and up to as many empty ones that are spread over fewer than ten atoms. The optical permittivity is from r²SCAN in VASP.", "check_against_measurements": {"summary": "Barriers for holes were compared with 18 photoemission values from three groups, mostly of simple oxides on GaN. A change of insulator within one group's values was 0.63 eV off, against 1.03 eV for predicting no change, but among the metal oxides alone it was hardly better than predicting no change. Barriers for electrons failed the same check (1.6 eV off, no better than no change), and oxynitrides, the interface's own dipole and the other properties are unchecked.", "properties": {"barrier for holes": {"bar": "missed, with an error in a change of 0.63 eV, where 0.5 was allowed and predicting no change gives 1.03", "least_change_taken_as_resolved": "0.65 eV"}}, "failed": {"barrier for electrons": "an error in a change of 1.63 eV, against a bar of 0.50 and 1.60 for predicting no change"}}, "known_limit": "Against 12 measured cases on GaN and SiC, ten of this method's conduction edges were within about 0.8 eV, as often high as low. MgO's was about 3 eV too low, and that of an oxide of Al and Ti 1.5 eV too high. So a change in the barrier for electrons between insulators was no better than predicting none.", "caveats": ["By our own rule, a cell is partly crystallised if its cations' strongest Bragg peak is over half a perfect crystal's. Glassy ones have 0.15 to 0.4 of it, and some lie between.", "The hybrid's gaps of these glasses can miss those of real films by about 2 eV either way. Silica's is 9.9 eV against a measured 8.9 (Afanas'ev and Stesmans, 2000), and MgO's barriers on GaN are 2.3 eV for holes and 0.1 for electrons, against a measured 1.2 and 2.8 (Supardan and colleagues, 2019)."], "quench_ps": 14.7, "partly_crystallised": false, "density_g_cm3": 4.55, "optical_permittivity_zz": 3.585, "gap_ev": {"r2scan": 3.15, "hse06": 4.322, "dielectric_dependent_pbe0": 5.358, "dielectric_dependent_pbe0_with_vibrations": 5.075}, "cations": {"Ga": {"anions_around": 4.5, "median_bond_angstrom": 1.887}, "Ti": {"anions_around": 5.667, "median_bond_angstrom": 1.966}}, "largest_force_left_ev_angstrom": 0.058, "structure_from_learned_potential": {"lattice_angstrom": [[11.465, 0.0, 0.0], [0.0, 11.465, 0.0], [0.0, 0.0, 11.465]], "sites_fractional": [["O", 0.8244, 0.7685, 0.2081], ["O", 0.2175, 0.6872, 0.0308], ["O", 0.0938, 0.2674, 0.5899], ["O", 0.244, 0.2821, 0.3631], ["Ga", 0.1959, 0.8272, 0.2973], ["O", 0.708, 0.9651, 0.6616], ["O", 0.1831, 0.9267, 0.4142], ["Ga", 0.6933, 0.8085, 0.6151], ["Ga", 0.8154, 0.7149, 0.8327], ["Ga", 0.3671, 0.2113, 0.4484], ["O", 0.4869, 0.3399, 0.8742], ["Ga", 0.6124, 0.1993, 0.3274], ["Ga", 0.1004, 0.8649, 0.8128], ["O", 0.5215, 0.0904, 0.0721], ["Ga", 0.1505, 0.2019, 0.0089], ["O", 0.3261, 0.7121, 0.8285], ["Ga", 0.9364, 0.5098, 0.2906], ["Ga", 0.1001, 0.4633, 0.086], ["Ga", 0.1956, 0.5973, 0.8766], ["Ga", 0.3411, 0.5976, 0.4341], ["O", 0.4262, 0.5882, 0.0951], ["O", 0.8031, 0.5515, 0.8155], ["O", 0.4503, 0.1746, 0.3058], ["O", 0.1955, 0.5127, 0.2051], ["Ga", 0.3262, 0.4492, 0.6447], ["Ga", 0.4018, 0.7331, 0.6893], ["O", 0.6031, 0.446, 0.1734], ["O", 0.2966, 0.1222, 0.0419], ["O", 0.6256, 0.749, 0.0701], ["O", 0.6486, 0.2764, 0.0066], ["O", 0.8677, 0.6155, 0.3867], ["Ga", 0.6879, 0.1236, 0.0437], ["O", 0.4479, 0.8829, 0.975], ["Ti", 0.9546, 0.7388, 0.1354], ["Ti", 0.8864, 0.6636, 0.5438], ["O", 0.3885, 0.3353, 0.1203], ["Ga", 0.5519, 0.4878, 0.3274], ["Ga", 0.7423, 0.7142, 0.3308], ["O", 0.6883, 0.8077, 0.8518], ["O", 0.8014, 0.4222, 0.0115], ["O", 0.5655, 0.7245, 0.6592], ["O", 0.6256, 0.4185, 0.6707], ["O", 0.2901, 0.6944, 0.573], ["O", 0.8435, 0.1476, 0.9557], ["O", 0.0671, 0.7455, 0.2442], ["Ga", 0.4116, 0.1776, 0.1473], ["Ti", 0.4289, 0.4447, 0.9951], ["O", 0.7553, 0.7885, 0.4708], ["O", 0.062, 0.5023, 0.9372], ["O", 0.7465, 0.9701, 0.0412], ["O", 0.0856, 0.2377, 0.8662], ["O", 0.7069, 0.1941, 0.2004], ["Ti", 0.6604, 0.3862, 0.8962], ["Ga", 0.2929, 0.6352, 0.1684], ["Ti", 0.626, 0.8695, 0.9793], ["O", 0.632, 0.1511, 0.4776], ["Ti", 0.6094, 0.2907, 0.5523], ["O", 0.9298, 0.1717, 0.42], ["O", 0.2038, 0.9137, 0.9256], ["O", 0.9556, 0.5423, 0.6118], ["O", 0.3135, 0.1051, 0.5467], ["Ga", 0.312, 0.0108, 0.6681], ["Ga", 0.7317, 0.3535, 0.1447], ["O", 0.1778, 0.9227, 0.6792], ["Ga", 0.0979, 0.889, 0.5354], ["O", 0.3656, 0.0945, 0.8057], ["O", 0.6157, 0.3538, 0.3931], ["O", 0.0543, 0.0821, 0.0527], ["O", 0.9923, 0.8801, 0.0648], ["O", 0.792, 0.3442, 0.5467], ["O", 0.7625, 0.3196, 0.7942], ["O", 0.4434, 0.9132, 0.68], ["O", 0.444, 0.3242, 0.5426], ["O", 0.8297, 0.3879, 0.2712], ["Ga", 0.2846, 0.3815, 0.2388], ["Ga", 0.3152, 0.7978, 0.9647], ["Ga", 0.4181, 0.0405, 0.9516], ["Ga", 0.1363, 0.639, 0.6361], ["O", 0.952, 0.9322, 0.8384], ["O", 0.5063, 0.5725, 0.4742], ["Ga", 0.1186, 0.3424, 0.7432], ["Ga", 0.1414, 0.9512, 0.0746], ["O", 0.846, 0.7791, 0.6826], ["Ga", 0.1407, 0.3569, 0.4639], ["O", 0.5508, 0.1799, 0.6859], ["Ga", 0.5893, 0.6011, 0.1113], ["O", 0.1457, 0.3154, 0.1207], ["O", 0.581, 0.5197, 0.9564], ["O", 0.306, 0.7047, 0.3144], ["Ga", 0.9115, 0.0041, 0.9908], ["Ti", 0.8214, 0.4432, 0.6775], ["O", 0.2551, 0.8934, 0.163], ["Ga", 0.9784, 0.1481, 0.5658], ["O", 0.1815, 0.5076, 0.7259], ["O", 0.8964, 0.1341, 0.7055], ["Ti", 0.5666, 0.0231, 0.7198], ["O", 0.0112, 0.4127, 0.394], ["O", 0.9721, 0.9807, 0.5705], ["O", 0.0451, 0.735, 0.5414], ["O", 0.9569, 0.3734, 0.7527], ["Ga", 0.9017, 0.5296, 0.9516], ["O", 0.2367, 0.4836, 0.5089], ["O", 0.0959, 0.7066, 0.7863], ["O", 0.2865, 0.3148, 0.7211], ["Ga", 0.8729, 0.9697, 0.6996], ["O", 0.8947, 0.6904, 0.9709], ["Ga", 0.4215, 0.2437, 0.7648], ["Ga", 0.8723, 0.314, 0.4085], ["O", 0.6167, 0.6344, 0.2791], ["O", 0.4348, 0.5523, 0.6952], ["O", 0.2925, 0.4757, 0.9379], ["Ti", 0.5783, 0.5624, 0.6142], ["O", 0.3893, 0.482, 0.3179], ["O", 0.5859, 0.025, 0.8709], ["O", 0.9694, 0.5526, 0.1422], ["O", 0.744, 0.5866, 0.5948], ["Ga", 0.9044, 0.2354, 0.8327]]}, "structure_after_r2scan": {"lattice_angstrom": [[11.237, -0.214, 0.005], [-0.214, 11.756, -0.065], [0.005, -0.065, 11.311]], "sites_fractional": [["O", 0.8226, 0.7699, 0.206], ["O", 0.2184, 0.6854, 0.038], ["O", 0.094, 0.2652, 0.5878], ["O", 0.2451, 0.2814, 0.3634], ["Ga", 0.2075, 0.8238, 0.2957], ["O", 0.7106, 0.9632, 0.6606], ["O", 0.1951, 0.9239, 0.4135], ["Ga", 0.6942, 0.8111, 0.6162], ["Ga", 0.8166, 0.7161, 0.8331], ["Ga", 0.3661, 0.2102, 0.4495], ["O", 0.4779, 0.3372, 0.8591], ["Ga", 0.6135, 0.2028, 0.3216], ["Ga", 0.0971, 0.8647, 0.8152], ["O", 0.5142, 0.095, 0.0711], ["Ga", 0.1416, 0.2029, 0.0117], ["O", 0.3252, 0.7179, 0.8364], ["Ga", 0.9376, 0.5106, 0.2928], ["Ga", 0.0933, 0.4613, 0.0856], ["Ga", 0.194, 0.6029, 0.8821], ["Ga", 0.3422, 0.5953, 0.4371], ["O", 0.4257, 0.5756, 0.0919], ["O", 0.8063, 0.5546, 0.8138], ["O", 0.4479, 0.1733, 0.3058], ["O", 0.1907, 0.5087, 0.2078], ["Ga", 0.3167, 0.4661, 0.6629], ["Ga", 0.4037, 0.7358, 0.6951], ["O", 0.6079, 0.4446, 0.1746], ["O", 0.2867, 0.1217, 0.0403], ["O", 0.6157, 0.7439, 0.0691], ["O", 0.6419, 0.2726, 0.9935], ["O", 0.8658, 0.6155, 0.3842], ["Ga", 0.6827, 0.1226, 0.0297], ["O", 0.4488, 0.8912, 0.972], ["Ti", 0.9573, 0.7411, 0.1368], ["Ti", 0.8843, 0.6683, 0.5418], ["O", 0.3835, 0.3329, 0.1164], ["Ga", 0.5523, 0.4835, 0.3292], ["Ga", 0.742, 0.7118, 0.3293], ["O", 0.6904, 0.8079, 0.8544], ["O", 0.8038, 0.4166, 0.005], ["O", 0.5665, 0.7225, 0.6561], ["O", 0.6303, 0.4198, 0.6804], ["O", 0.2908, 0.6875, 0.5781], ["O", 0.8399, 0.1418, 0.9524], ["O", 0.0698, 0.7461, 0.2491], ["Ga", 0.4065, 0.1812, 0.1457], ["Ti", 0.4238, 0.4388, 0.986], ["O", 0.7584, 0.7851, 0.4712], ["O", 0.0583, 0.5056, 0.9376], ["O", 0.743, 0.9697, 0.0498], ["O", 0.0762, 0.2402, 0.8689], ["O", 0.7056, 0.198, 0.1907], ["Ti", 0.6498, 0.3797, 0.8821], ["Ga", 0.2971, 0.6257, 0.1711], ["Ti", 0.6244, 0.8659, 0.9837], ["O", 0.6494, 0.1547, 0.4698], ["Ti", 0.6282, 0.2841, 0.554], ["O", 0.9297, 0.1738, 0.4121], ["O", 0.2049, 0.9165, 0.9273], ["O", 0.9629, 0.5538, 0.6126], ["O", 0.3156, 0.1078, 0.5548], ["Ga", 0.3158, 0.0034, 0.6661], ["Ga", 0.7314, 0.3518, 0.1364], ["O", 0.1761, 0.9197, 0.6794], ["Ga", 0.0976, 0.8919, 0.5315], ["O", 0.3786, 0.0969, 0.7958], ["O", 0.6067, 0.3506, 0.3962], ["O", 0.0487, 0.0815, 0.0597], ["O", 0.9939, 0.8803, 0.0665], ["O", 0.7954, 0.3479, 0.5432], ["O", 0.7659, 0.3175, 0.7893], ["O", 0.447, 0.9111, 0.6815], ["O", 0.451, 0.3035, 0.5624], ["O", 0.8308, 0.3866, 0.2688], ["Ga", 0.2797, 0.3804, 0.2361], ["Ga", 0.3113, 0.8044, 0.9765], ["Ga", 0.4137, 0.0443, 0.9476], ["Ga", 0.1219, 0.6414, 0.6415], ["O", 0.9503, 0.9349, 0.8401], ["O", 0.5055, 0.561, 0.4818], ["Ga", 0.1172, 0.3406, 0.7444], ["Ga", 0.144, 0.9597, 0.0779], ["O", 0.8466, 0.7781, 0.6822], ["Ga", 0.1439, 0.3573, 0.4657], ["O", 0.5735, 0.1766, 0.6872], ["Ga", 0.5898, 0.5946, 0.1099], ["O", 0.1364, 0.317, 0.1215], ["O", 0.5828, 0.5108, 0.9539], ["O", 0.312, 0.702, 0.3152], ["Ga", 0.9064, 0.002, 0.9969], ["Ti", 0.8265, 0.4475, 0.6811], ["O", 0.2609, 0.8933, 0.1576], ["Ga", 0.9779, 0.1469, 0.5588], ["O", 0.1755, 0.5171, 0.7313], ["O", 0.8957, 0.1354, 0.7018], ["Ti", 0.5722, 0.0262, 0.7244], ["O", 0.0154, 0.4165, 0.3953], ["O", 0.9734, 0.9842, 0.5655], ["O", 0.0443, 0.7414, 0.5397], ["O", 0.9594, 0.3763, 0.7462], ["Ga", 0.8976, 0.5345, 0.9567], ["O", 0.2455, 0.4778, 0.5131], ["O", 0.0892, 0.71, 0.7929], ["O", 0.2808, 0.325, 0.7243], ["Ga", 0.8759, 0.9759, 0.7004], ["O", 0.8931, 0.6915, 0.9739], ["Ga", 0.4218, 0.2461, 0.7285], ["Ga", 0.8774, 0.3131, 0.4033], ["O", 0.6119, 0.6309, 0.2803], ["O", 0.4391, 0.5558, 0.7125], ["O", 0.2854, 0.476, 0.936], ["Ti", 0.5793, 0.5591, 0.6228], ["O", 0.3871, 0.4837, 0.3144], ["O", 0.6005, 0.0298, 0.8764], ["O", 0.9662, 0.5559, 0.1425], ["O", 0.7459, 0.5835, 0.5937], ["Ga", 0.9003, 0.2358, 0.8319]]}, "run_times": ["r²SCAN and HSE06 on the channel's crystal in our DFT code (4 atoms): 11 s on 16 vCPUs (Intel Xeon).", "melt, quench and vibrations of the glass with PET-MAD, 6 runs (117 atoms): 940 to 2,335 s each on 4 vCPUs (AMD EPYC, Intel Xeon).", "r²SCAN relaxation of the glass in our DFT code, 6 runs (117 atoms): 275 to 607 s each on 16 vCPUs (Intel Xeon).", "levels of the glass in our DFT code, once with HSE06 and twice with dielectric-dependent PBE0, 6 runs (117 atoms): 354 to 518 s each on 16 vCPUs (AMD EPYC, Intel Xeon).", "melt and quench of the insulator on the channel with PET-MAD, 10 runs (307 atoms): 1,610 to 1,977 s each on 16 vCPUs (AMD EPYC).", "r²SCAN relaxation of the stack in our DFT code, 10 runs (397 atoms): 468 to 921 s each on 16 vCPUs (AMD EPYC, Intel Xeon)."]}